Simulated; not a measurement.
{"formula": "C11H9F2NO2", "space_group": "P-1", "property": "effective masses", "method": {"name": "r²SCAN+rVV10 without spin–orbit coupling or phonons, as the bare bands' conductivity masses, averaged over each edge's carriers at 300 K", "program": "The DFT code and BoltzTraP2 26.3.1"}, "notes": ["A carrier's mass is the harmonic mean over directions.", "The distance to the next band is the least at one k-point, among the states within 0.1 eV of the edge.", "A density-of-states mass gives the effective density of states at 300 K, and can lie under the conductivity mass where a band isn't parabolic.", "Values are capped at 50 mₑ. A heavier mass is only rough, and the interpolation's noise can make it far too light.", "Coordinates of k are in the reciprocal axes of the conventional cell.", "The remaining notes are on the crystal's structure and ground state.", "In a crystal of molecules, the gap in r²SCAN+rVV10 was typically 35 to 45% narrower than by G₀W₀ in our tests."], "structure": {"cell": {"a": 5.26, "b": 7.894, "c": 12.194, "alpha": 109.84, "beta": 92.55, "gamma": 101.47}, "sites": [["C", "2i", 0.0076, 0.0982, 0.1744], ["C", "2i", 0.0099, 0.0771, 0.2822], ["C", "2i", 0.2135, 0.6669, 0.1886], ["C", "2i", 0.227, 0.2006, 0.1442], ["C", "2i", 0.2368, 0.1615, 0.3633], ["C", "2i", 0.2665, 0.6621, 0.3786], ["C", "2i", 0.3103, 0.1718, 0.4791], ["C", "2i", 0.3682, 0.7568, 0.1145], ["C", "2i", 0.4381, 0.7204, 0.4873], ["C", "2i", 0.4532, 0.2864, 0.2216], ["C", "2i", 0.4548, 0.2665, 0.3312], ["H", "2i", 0.0307, 0.7123, 0.2012], ["H", "2i", 0.1608, 1.0018, 0.6957], ["H", "2i", 0.1658, 0.9633, 0.8891], ["H", "2i", 0.1718, 0.5167, 0.1466], ["H", "2i", 0.1783, 0.5797, 0.5757], ["H", "2i", 0.1961, 0.1117, 0.5335], ["H", "2i", 0.2163, 0.2134, 0.0586], ["H", "2i", 0.4249, 0.9078, 0.1527], ["H", "2i", 0.3781, 0.6337, 0.8007], ["O", "2i", 0.0449, 0.5668, 0.3605], ["O", "2i", 0.3755, 0.7251, 0.2983], ["N", "2i", 0.3528, 0.6641, 0.5768], ["F", "2i", 0.2224, 0.7069, 0.0082], ["F", "2i", 0.4092, 0.3087, 0.9068]], "relaxed_in": "r²SCAN+rVV10", "starting_structure": "a measured one from the Crystallography Open Database"}, "values": {"electron_mass_mₑ": 14, "electron_masses_by_direction_mₑ": {"at 17° from b": 6.2, "at 7° from a": 23, "at 3° from the normal to the ab plane": "over 50"}, "electron_density_of_states_mass_mₑ": 10, "effective_density_of_conduction_states_at_300_K_per_cm3": 8e+20, "conduction_bottom_at": "zone-boundary point k = (0.5, −0.5, 0)", "distance_to_the_next_conduction_band_eV": 0.02, "hole_mass_mₑ": 4.5, "hole_masses_by_direction_mₑ": {"along b": 1.9, "at 8° from the normal to the bc plane": 7.7, "normal to the ab plane": "over 50"}, "hole_density_of_states_mass_mₑ": 5.4, "effective_density_of_valence_states_at_300_K_per_cm3": 3.2e+20, "valence_top_at": "zone-boundary point k = (0, 0.5, 0)", "distance_to_the_next_valence_band_eV": 0.18}, "ground_state": {"method": "r²SCAN+rVV10", "program": "dft", "energy_above_hull_meV_per_atom": 262, "magnetic_order": "none"}, "notes_on_the_results": {"notes": ["Electrons, whose edge lies at the zone-boundary point k = (0.5, −0.5, 0): 6.17 mₑ at 17° from b, 22.9 at 7° from a and 120 at 3° from the normal to the ab plane, with a harmonic mean of 14.0. Their density-of-states mass, with all bands and valleys, is 10.1 mₑ. At the edge's own wavevector, the next band lies 0.32 eV higher. Among the states within 0.1 eV of the edge, that vertical distance falls to about 0.02 eV.", "Holes, whose edge lies at the zone-boundary point k = (0, 0.5, 0): 1.89 mₑ along b, 7.73 at 8° from the normal to the bc plane and 210 normal to the ab plane, with a harmonic mean of 4.53. Their density-of-states mass, with all bands and valleys, is 5.42 mₑ. At the edge's own wavevector, the next band lies 0.29 eV lower. Among the states within 0.1 eV of the edge, that vertical distance falls to about 0.18 eV.", "The remaining notes are on the crystal's structure and ground state.", "Its volume ends 9% smaller than in the measured structure from which it began. The calculation leaves out thermal and zero-point expansion."], "on_the_method": {"known_error": "We have no test on crystals of molecules or on bands as narrow as its electrons' and holes', whose masses depend strongly on the functional, and whose real carriers often hop as small polarons."}}, "run_times": {"this_property": ["r²SCAN+rVV10 single point with band energies, 5 runs (50 atoms, 24 k-points): from 15 s (bands at 61 k-points) to 37 s (bands at 320 k-points) on 16 vCPUs (AMD EPYC), summing to 2.3 min.", "BoltzTraP2, band interpolation and Boltzmann transport (50 atoms, 4 bands, 430 irreducible k-points): 6 s on 4 vCPUs (AMD EPYC).", "Together these used 37 vCPU-minutes."]}}